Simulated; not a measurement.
{"material": "Fm-3m Cu(110) on P2₁/m MoTe₂(001)", "family": "joints between two conductors", "design": {"substrate": "MoTe2 P2_1/m", "film": "Cu", "fit": 1}, "method": "One abrupt interface between two stoichiometric slabs in vacuum, at 0 K, with the film strained to the substrate. Indices are on the axes of each space group's standard setting. Each crystal was relaxed beforehand in r²SCAN+rVV10 in VASP. The learned potential PET-MAD ranked its faces and endings, and with D3 chose the arrangement, and but for magnetic metals and some other magnets set the film's thinning and inner displacements and each slab's far face, which DFT holds as they are. r²SCAN+rVV10 in our DFT code (PAW, 480 eV, dipole correction) relaxed up to 6 Å on each side of the interface, and the same atoms of each slab alone, for up to three pairs of endings. The values are those of the pair with the highest work of separation less the cost of its two cuts, which is the potential's less what the bare slabs gain in DFT.", "check_against_measurements": {"summary": "The works were compared with published values for 30 pairs. The 6 pairs of solid elements, whose values rest on estimated surface energies, were 0.27 J/m² off (root mean square), but the 24 of a metal on a carbide, nitride or boride, mostly measured as liquid drops and then raised by 28% (the median by which the solid metals' calculated surface energies exceed their liquids' measured surface tensions), were 1.3 J/m² too high on average, and their differences hardly beat predicting none (1.15 against 1.26 J/m²). The work functions of 41 faces, nearly all of elements, were 0.31 eV off, and 0.11 eV too low on average. Works between other compounds, and the distance, are unchecked. About a fifth of the library was added after this comparison: most of its magnets, ordered alloys and semimetals, every crystal of over 24 atoms, and those with Pr, Nd or a noble gas.", "properties": {"work of separation": {"bar": "missed, with an error in a change of 1.18 J/m², against a bar of 0.45 and 1.44 for predicting no change", "least_change_taken_as_resolved": "1.45 J/m²"}, "contact potential": {"bar": "missed, with an error in a change of 0.41 eV, against a bar of 0.30 and 0.82 for predicting no change", "least_change_taken_as_resolved": "0.45 eV"}}}, "warnings": ["Nothing tests how far the two crystals would react in time, or whether this interface could be grown. Other faces, endings or oxygen contents can give very different values."], "caution": "Some of these results are doubtful; see the notes after them.", "substrate": {"formula": "MoTe2", "space_group": "P2_1/m", "lattice_lengths_A": [6.331, 3.497, 14.167], "face": "(001)", "cells_in_the_ending": 1, "outer_planes_before_relaxing": "Te, Te at 0.6 Å, Mo₂ at 2.1 Å", "on_the_relaxed_bare_face": "each element's outermost atom lies at a depth of 0.0 Å for Te and 1.9 Å for Mo", "bare_work_function_eV": 4.75}, "film": {"formula": "Cu", "space_group": "Fm-3m", "lattice_lengths_A": [3.569, 3.569, 3.569], "face": "(110)", "cells_in_the_ending": 1, "outer_planes_before_relaxing": "Cu, Cu at 1.3 Å, Cu at 2.5 Å", "note": "The lattice lengths are the unstrained crystal's, and the bare levels the strained film's.", "bare_work_function_eV": 4.54}, "fit": "5 cells of Cu(110) on 2 of MoTe₂(001), with [001] along [010], in 44.3 Å² and 74 atoms; the film is strained by +0.3% and −2.0% in the plane and +1.2% along its normal", "values": {"work_of_separation_J_per_m2": 1.23, "shortest_distance_across_A": 2.56, "contact_potential_eV": -0.21}, "standard_errors": {"contact_potential_eV": 0.01}, "definitions": {"work_of_separation_J_per_m2": "The energy to part the interface into two relaxed slabs, with the film still strained.", "shortest_distance_across_A": "The shortest distance between an atom of the substrate and one of the film.", "contact_potential_eV": "The film's work function less the substrate's, on the bare faces that join.", "standard_errors": "Rough allowances for tied endings, a field in a slab, charge in r²SCAN's bands or a semimetal's gap on the k-mesh. They aren't statistical, and leave out the method's own error."}, "search": ["the learned potential PET-MAD, with D3's dispersion, relaxed 32 placings of 2 pairs of endings, and has a work of separation of 1.54 J/m² for this one", "MoTe₂ ends, before relaxing and in one cell of its face, in Te, Te at 0.6 Å, Mo₂ at 2.1 Å"], "other_endings": ["in the same DFT with MoTe₂ ending in another arrangement of the same planes, which ranks 0.00 J/m² behind: contact potential −0.23 eV and work of separation 1.23 J/m², with a bare work function of 4.77 eV for MoTe₂ and Cu–Te nearest across (its joined cell's furthest atom, of Te, moved 0.44 Å)", "another pair of endings ties with the first, in this ranking or in the potential's alone, so its values could have come first"], "bonding": "shortest distance across 2.56 Å (Cu–Te, the film's atom first); contacts within 1.17 times their covalent radii and 0.7 Å of both atoms' shortest: Cu–Te 22.6 per nm² at 2.56–3.10 Å", "structure": {"cell_A": [[3.497, 0.0, 0.0], [0.0, 12.662, 0.0], [0.0, 0.0, 38.4]], "symbols": "Te Te Mo Mo Te Te Te Te Mo Mo Te Te Te Te Mo Mo Te Te Te Te Mo Mo Te Te Cu Cu Cu Cu Cu Cu Cu Cu Cu Cu Cu Cu Cu Cu Cu Cu Cu Cu Cu Cu Cu Cu Cu Cu Cu Cu Cu Cu Cu Cu Cu Cu Cu Cu Cu Cu Cu Cu Cu Cu Cu Cu Cu Cu Cu Cu Cu Cu Cu Cu", "substrate_atoms": 24, "positions_from_the_learned_potential_A": [[2.62, 3.63, 7.08], [0.87, 0.44, 7.65], [0.88, 4.3, 9.03], [2.62, 2.01, 9.23], [2.62, 5.86, 10.58], [0.87, 2.67, 11.18], [0.86, 6.39, 14.06], [2.6, 3.25, 14.66], [2.61, 5.74, 16.03], [0.85, 1.73, 16.26], [0.86, 4.21, 17.58], [2.6, 1.02, 18.24], [2.62, 9.96, 7.08], [0.87, 6.77, 7.65], [0.88, 10.63, 9.03], [2.62, 8.34, 9.23], [2.62, 12.19, 10.58], [0.87, 9.0, 11.18], [0.86, 0.11, 14.11], [2.6, 9.62, 14.61], [2.6, 12.09, 16.06], [0.85, 8.06, 16.16], [0.85, 10.5, 17.54], [2.6, 7.37, 18.13], [2.59, 6.42, 31.32], [0.84, 5.15, 30.16], [2.59, 6.42, 28.86], [0.84, 5.16, 27.61], [2.59, 6.42, 26.36], [0.84, 5.15, 25.08], [2.59, 6.42, 23.85], [0.84, 5.16, 22.55], [2.59, 6.4, 21.32], [0.84, 5.12, 20.05], [2.59, 8.95, 31.32], [0.84, 7.69, 30.16], [2.59, 8.96, 28.86], [0.84, 7.69, 27.61], [2.59, 8.95, 26.36], [0.84, 7.69, 25.1], [2.59, 8.95, 23.85], [0.84, 7.69, 22.59], [2.59, 8.97, 21.33], [0.85, 7.69, 20.14], [2.59, 11.48, 31.32], [0.84, 10.22, 30.16], [2.59, 11.49, 28.86], [0.84, 10.22, 27.61], [2.59, 11.49, 26.36], [0.84, 10.22, 25.09], [2.59, 11.48, 23.86], [0.84, 10.22, 22.57], [2.59, 11.48, 21.34], [0.84, 10.24, 20.08], [2.59, 1.35, 31.32], [0.84, 0.09, 30.16], [2.59, 1.36, 28.86], [0.84, 0.09, 27.61], [2.59, 1.36, 26.36], [0.84, 0.09, 25.1], [2.59, 1.36, 23.85], [0.84, 0.09, 22.6], [2.59, 1.37, 21.32], [0.84, 0.07, 20.15], [2.59, 3.89, 31.32], [0.84, 2.62, 30.16], [2.59, 3.89, 28.86], [0.84, 2.62, 27.61], [2.59, 3.89, 26.36], [0.84, 2.63, 25.08], [2.59, 3.89, 23.83], [0.84, 2.62, 22.55], [2.59, 3.88, 21.3], [0.84, 2.66, 20.02]], "relaxed_positions_A": [[2.62, 3.63, 7.08], [0.87, 0.44, 7.65], [0.88, 4.3, 9.03], [2.62, 2.01, 9.23], [2.62, 5.86, 10.58], [0.87, 2.67, 11.18], [0.86, 6.36, 14.09], [2.6, 3.25, 14.69], [2.6, 5.74, 16.05], [0.85, 1.73, 16.25], [0.85, 4.21, 17.6], [2.6, 1.02, 18.24], [2.62, 9.96, 7.08], [0.87, 6.77, 7.65], [0.88, 10.63, 9.03], [2.62, 8.34, 9.23], [2.62, 12.19, 10.58], [0.87, 9.0, 11.18], [0.85, 0.08, 14.13], [2.6, 9.61, 14.64], [2.6, 12.09, 16.07], [0.85, 8.06, 16.18], [0.85, 10.5, 17.55], [2.6, 7.39, 18.14], [2.59, 6.42, 31.35], [0.84, 5.15, 30.19], [2.59, 6.42, 28.9], [0.84, 5.16, 27.64], [2.59, 6.42, 26.39], [0.84, 5.15, 25.1], [2.59, 6.42, 23.86], [0.84, 5.16, 22.56], [2.59, 6.39, 21.32], [0.84, 5.12, 20.06], [2.59, 8.95, 31.35], [0.84, 7.69, 30.19], [2.59, 8.96, 28.9], [0.84, 7.69, 27.64], [2.59, 8.95, 26.39], [0.84, 7.69, 25.12], [2.59, 8.95, 23.87], [0.84, 7.69, 22.59], [2.59, 8.97, 21.32], [0.85, 7.67, 20.13], [2.59, 11.48, 31.35], [0.84, 10.22, 30.19], [2.59, 11.49, 28.9], [0.84, 10.22, 27.64], [2.59, 11.49, 26.39], [0.84, 10.22, 25.11], [2.59, 11.48, 23.87], [0.84, 10.21, 22.58], [2.59, 11.49, 21.36], [0.84, 10.25, 20.1], [2.59, 1.35, 31.35], [0.84, 0.09, 30.19], [2.59, 1.36, 28.9], [0.84, 0.09, 27.64], [2.59, 1.36, 26.39], [0.84, 0.09, 25.12], [2.59, 1.36, 23.86], [0.84, 0.1, 22.61], [2.59, 1.38, 21.32], [0.84, 0.08, 20.14], [2.59, 3.89, 31.35], [0.84, 2.62, 30.19], [2.59, 3.89, 28.9], [0.84, 2.62, 27.64], [2.59, 3.89, 26.39], [0.84, 2.63, 25.1], [2.59, 3.89, 23.84], [0.84, 2.62, 22.56], [2.59, 3.88, 21.3], [0.84, 2.64, 20.03]], "largest_force_eV_per_A": 0.032}, "notes_on_the_results": {"warnings": ["MoTe₂ has few states at its Fermi level, which its faces, strain or doping can therefore move, and it's calculated without spin–orbit coupling."]}, "run_times": ["structure search with the learned potential PET-MAD and D3 (74 atoms): 109 s on 16 vCPUs (AMD EPYC).", "r²SCAN+rVV10 relaxation of a slab in our DFT code, 5 runs (24 to 74 atoms): 41 to 207 s each on 16 vCPUs (AMD EPYC).", "r²SCAN+rVV10 single point of a slab in our DFT code, 2 runs (74 atoms): 250 to 469 s each on 60 vCPUs (AMD EPYC, Intel Xeon).", "r²SCAN+rVV10 single point of a slab in our DFT code, 3 runs (24 to 50 atoms): 53 to 288 s each on 16 vCPUs (AMD EPYC, Intel Xeon)."]}